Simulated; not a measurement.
{"formula": "C15H18N2O4", "space_group": "P-1", "property": "spin–orbit splittings at the band edges", "method": {"name": "r²SCAN with spin–orbit coupling", "program": "dft", "known_error": "In our tests on 11 semiconductors with no atom heavier than tellurium, r²SCAN's split-off energies were typically 5% under the measured ones (in Carrier and Wei, arXiv:cond-mat/0403409), while its gaps are usually too narrow, and its spin splittings have had only one test against measurement (Sakano et al., arXiv:1205.3005)."}, "notes": ["The bands, and so the gap, were made self-consistent with spin–orbit coupling, with no atom moved.", "The crystal has an inversion, which with time reversal keeps every level twofold, so no band's spins are split.", "Coordinates of k are in the reciprocal axes of the conventional cell."], "caution": "The crystal's structure or ground state is in some doubt; see the notes after the results.", "values": {"r²SCAN_gap_without_the_coupling_eV": 1.99, "r²SCAN_gap_with_the_coupling_eV": 1.99, "valence_top_at": "zone-boundary point k = (0, 0.5, 0)", "conduction_bottom_at": "zone-boundary point k = (0.5, 0.5, 0)", "valence_spin_splitting_meV": 0, "valence_spin_splitting_coefficient_α_eV_Å": 0, "conduction_spin_splitting_meV": 0, "conduction_spin_splitting_coefficient_α_eV_Å": 0}, "structure": {"cell": {"a": 6.583, "b": 10.736, "c": 10.844, "alpha": 65.45, "beta": 84.1, "gamma": 80.9}, "sites": [["C", "2i", 0.0205, 0.0557, 0.1457], ["C", "2i", 0.025, 0.9113, 0.3722], ["C", "2i", 0.0341, 0.2151, 0.9041], ["C", "2i", 0.0484, 0.1524, 0.4963], ["C", "2i", 0.0603, 0.6791, 0.2088], ["C", "2i", 0.0759, 0.8353, 0.9698], ["C", "2i", 0.1227, 0.7546, 0.5712], ["C", "2i", 0.1334, 0.6588, 0.7166], ["C", "2i", 0.2567, 0.1246, 0.4391], ["C", "2i", 0.2609, 0.6204, 0.1957], ["C", "2i", 0.2708, 0.4701, 0.4308], ["C", "2i", 0.2799, 0.7748, 0.9594], ["C", "2i", 0.3205, 0.3549, 0.0573], ["C", "2i", 0.3491, 0.2071, 0.7763], ["C", "2i", 0.3717, 0.6679, 0.0688], ["H", "2i", 0.0218, 0.3575, 0.6939], ["H", "2i", 0.0166, 0.5885, 0.7452], ["H", "2i", 0.1039, 0.7171, 0.7799], ["H", "2i", 0.1289, 0.4273, 0.4344], ["H", "2i", 0.1758, 0.0109, 0.1287], ["H", "2i", 0.1728, 0.4201, 0.0373], ["H", "2i", 0.24, 0.5546, 0.4642], ["H", "2i", 0.2484, 0.133, 0.3358], ["H", "2i", 0.2841, 0.5974, 0.7384], ["H", "2i", 0.2861, 0.1853, 0.699], ["H", "2i", 0.296, 0.2468, 0.092], ["H", "2i", 0.3612, 0.1958, 0.436], ["H", "2i", 0.3259, 0.0203, 0.5009], ["H", "2i", 0.3603, 0.8157, 0.8615], ["H", "2i", 0.3841, 0.3893, 0.4936], ["H", "2i", 0.3568, 0.3176, 0.7415], ["H", "2i", 0.3978, 0.3687, 0.1346], ["H", "2i", 0.5023, 0.1508, 0.7988], ["O", "2i", 0.2254, 0.8601, 0.361], ["O", "2i", 0.2305, 0.1573, 0.9008], ["O", "2i", 0.3644, 0.5169, 0.2971], ["O", "2i", 0.4352, 0.3987, 0.9317], ["N", "2i", 0.0726, 0.9875, 0.7351], ["N", "2i", 0.2862, 0.7606, 0.4887]], "relaxed_in": "r²SCAN+rVV10", "starting_structure": "a measured one from the Crystallography Open Database"}, "ground_state": {"method": "r²SCAN+rVV10", "program": "dft", "energy_above_hull_meV_per_atom": 263, "magnetic_order": "none"}, "notes_on_the_results": {"notes": ["Without the coupling, neither edge is a threefold level that lies clear of the other bands, so no split-off energy is given.", "The remaining notes are on the crystal's structure and ground state.", "In our tests on crystals of molecules, so narrow a gap in r²SCAN+rVV10 was typically 25 to 40% narrower than HSE06's, which may itself be too narrow."]}, "run_times": {"this_property": ["r²SCAN single point, 2 runs (78 atoms): 16 s (18 k-points) and 36 s (60 k-points) on 16 vCPUs (Intel Xeon).", "r²SCAN single point with band energies, 2 runs (78 atoms, 18 k-points): 39 s (bands at 29 k-points) and 47 s (bands at 75 k-points) on 16 vCPUs (Intel Xeon).", "r²SCAN+SOC single point with band energies (78 atoms, 18 k-points, with a search for the band edges over many further k-points): 68 s on 16 vCPUs (Intel Xeon).", "Together these used 55 vCPU-minutes."]}}